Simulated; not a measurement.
{"formula": "BaMg2Ga", "space_group": "P4/nmm", "property": "plasma frequency and Fermi velocity", "method": {"name": "r²SCAN", "program": "The DFT code and BoltzTraP2 26.3.1", "known_error": "In our tests on 28 metals, its plasma frequencies missed the measured ones by 13% in the median and were mostly too high, most of all in the magnets Fe and FeSn, at 1.7 and 2.6 times the measured."}, "notes": ["BoltzTraP2 interpolated the bands from 228 irreducible k-points. The sums over the Fermi surface are at 300 K, without spin–orbit coupling. The plasma frequency is Drude's, unscreened. All electrons are taken to have one mean free path λ, which isn't calculated. Correlations that make electrons heavier are left out."], "structure": {"origin_choice": 2, "cell": {"a": 4.658, "c": 10.989}, "sites": [["Ba", "2c", 0.25, 0.25, 0.2552], ["Mg", "2a", 0.75, 0.25, 0], ["Mg", "2c", 0.25, 0.25, 0.5825], ["Ga", "2c", 0.25, 0.25, 0.8512]], "relaxed_in": "r²SCAN", "starting_structure": "a calculated one from the Alexandria database"}, "values": {"plasma_frequency_eV": 3.21, "rms_fermi_velocity_1e5_m_per_s": 4.6, "resistivity_times_mean_free_path_1e-16_ohm_m2": 23.5, "lowest_plasma_frequency_eV": 2.2, "highest_plasma_frequency_eV": 3.61, "resistivity_times_mean_free_path_along_best_axis_1e-16_ohm_m2": 18.5, "resistivity_times_mean_free_path_along_worst_axis_1e-16_ohm_m2": 51.7}, "ground_state": {"method": "r²SCAN", "program": "dft", "energy_above_hull_meV_per_atom": 73, "magnetic_order": "none"}, "notes_on_the_results": {"notes": ["The plasma frequency is 3.61 eV in the ab plane and 2.20 along c, with a root mean square of 3.21. On their own k-mesh, these sums have 0.55 states per eV and atom at the Fermi level.", "The resistivity times λ is 18.5 × 10⁻¹⁶ Ω m² in the ab plane and 51.7 along c, with a harmonic mean of 23.5.", "The remaining notes are on the crystal's structure and ground state.", "Another structure of this formula, one from Alexandria in space group Cmcm, lies 52 meV per atom below the crystal."]}, "run_times": {"this_property": ["r²SCAN single point with band energies, 2 runs (8 atoms, 196 k-points): 21 s (bands at 93 k-points) and 22 s (bands at 40 k-points) on 4 vCPUs (Intel Xeon).", "r²SCAN single point with band energies, 3 runs (8 atoms, 196 k-points): from 6 s (bands at 228 k-points) to 9 s (bands at 320 k-points) on 16 vCPUs (AMD EPYC), summing to 22 s.", "BoltzTraP2, band interpolation and Boltzmann transport, 3 runs (8 atoms, 8 bands): from 4 s (40 irreducible k-points) to 5 s (228 irreducible k-points) on 4 vCPUs (AMD EPYC), summing to 14 s.", "Together these used 9.7 vCPU-minutes."]}}